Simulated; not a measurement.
{"formula": "HfCuGaGe", "space_group": "P4/nmm", "property": "plasma frequency and Fermi velocity", "method": {"name": "r²SCAN", "program": "The DFT code and BoltzTraP2 26.3.1", "known_error": "In our tests on 28 metals, its plasma frequencies missed the measured ones by 13% in the median and were mostly too high, most of all in the magnets Fe and FeSn, at 1.7 and 2.6 times the measured."}, "notes": ["BoltzTraP2 interpolated the bands from 1001 irreducible k-points. The sums over the Fermi surface are at 300 K, without spin–orbit coupling. The plasma frequency is Drude's, unscreened. All electrons are taken to have one mean free path λ, which isn't calculated. Correlations that make electrons heavier are left out."], "structure": {"origin_choice": 2, "cell": {"a": 3.798, "c": 8.95}, "sites": [["Hf", "2c", 0.25, 0.25, 0.2483], ["Cu", "2a", 0.75, 0.25, 0], ["Ga", "2b", 0.75, 0.25, 0.5], ["Ge", "2c", 0.25, 0.25, 0.8127]], "relaxed_in": "r²SCAN", "starting_structure": "a calculated one from the Alexandria database"}, "values": {"plasma_frequency_eV": 5.52, "rms_fermi_velocity_1e5_m_per_s": 6.66, "resistivity_times_mean_free_path_1e-16_ohm_m2": 11.2, "lowest_plasma_frequency_eV": 5.14, "highest_plasma_frequency_eV": 5.7, "resistivity_times_mean_free_path_along_best_axis_1e-16_ohm_m2": 10.6, "resistivity_times_mean_free_path_along_worst_axis_1e-16_ohm_m2": 12.5}, "ground_state": {"method": "r²SCAN", "program": "dft", "energy_above_hull_meV_per_atom": 57, "magnetic_order": "none"}, "notes_on_the_results": {"notes": ["The plasma frequency is 5.70 eV in the ab plane and 5.14 along c, with a root mean square of 5.52. On their own k-mesh, these sums have 0.42 states per eV and atom at the Fermi level.", "The resistivity times λ is 10.6 × 10⁻¹⁶ Ω m² in the ab plane and 12.5 along c, with a harmonic mean of 11.2."]}, "run_times": {"this_property": ["r²SCAN single point with band energies, 2 runs (8 atoms, 384 k-points): 17 s (bands at 72 k-points) and 20 s (bands at 164 k-points) on 4 vCPUs (AMD EPYC).", "r²SCAN single point with band energies, 5 runs (8 atoms, 384 k-points): from 10 s (bands at 400 k-points) to 21 s (bands at 1,001 k-points) on 16 vCPUs (AMD EPYC), summing to 66 s.", "BoltzTraP2, band interpolation and Boltzmann transport, 4 runs (8 atoms, 5 bands): from 6 s (72 irreducible k-points) to 14 s (1,001 irreducible k-points) on 4 vCPUs (AMD EPYC), summing to 34 s.", "Together these used 22 vCPU-minutes."]}}